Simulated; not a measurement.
{"formula": "InGa2Ge2", "space_group": "I4/mmm", "property": "optical response and colour of a metal", "method": {"name": "r²SCAN", "program": "dft", "known_error": "In our tests on 21 metals, its reflectance near 633 nm missed the measured one by 4 percentage points in the median, but by 19 to 28 in copper, TiN and AuAl₂, and in an earlier test by 38 in VN."}, "notes": ["The spectrum is that of independent particles, without local fields or spin–orbit coupling. The free electrons' damping isn't calculated, but taken as 0.1 eV. The transitions between bands are smeared by 0.1 eV, and their lifetimes, which would smooth peaks and dips, are left out.", "A reflectance is a flat surface's at normal incidence, and the colour is that of its mirror reflection in daylight. They and ε are means over polarisations. The film is free-standing and has that mean ε, and the sunlight is AM1.5G. The sphere is far smaller than the wavelength, and a value for a range is a mean over photon energy.", "The lowest plasmon is taken as the first energy at which ε₁ rises through zero with an ε₂ under 2, or under 5 if that zero is sharp. The strongest peak of energy loss can lie far higher. Over 8 eV ε₁ often grazes zero, so the plasmon can be many eV wide, and another zero could have counted. Its energy hasn't been tested against measurement."], "structure": {"cell": {"a": 4.631, "c": 9.96}, "sites": [["In", "2a", 0, 0, 0], ["Ga", "4d", 0, 0.5, 0.25], ["Ge", "4e", 0, 0, 0.3753]], "relaxed_in": "r²SCAN", "starting_structure": "a calculated one from the Alexandria database"}, "values": {"unscreened_plasma_energy_of_free_electrons_eV": 5.98, "least_unscreened_plasma_energy_over_polarisations_eV": 4.5, "polarisation_of_plasmon_and_onset": "across c", "lowest_plasmon_eV": 13.76, "interband_onset_eV": null, "reflectance_percent": {"450 nm": 73, "550 nm": 73, "633 nm": 70, "650 nm": 70}, "permittivity_at_633_nm": {"ε1": -7.0, "ε2": 45}, "interband_ε2": {"0.5 eV": 22, "0.75 eV": 38, "1 eV": 61, "1.25 eV": 63, "1.5 eV": 51, "2 eV": 45, "3 eV": 21, "5 eV": 4.1}, "plasmonic_quality_−ε1/ε2_at_633_nm": 0.16, "colour_CIELAB": {"L*": 88, "a*": -1, "b*": -1, "C*": 1}, "sunlight_absorbed_by_an_opaque_piece_percent": 30, "daylight_through_a_10_nm_film_percent": 9, "width_of_hyperbolic_range_eV": 0.0, "absorption_of_a_small_sphere_in_water_um2_per_um3": {"400 to 700 nm": 6.5, "700 to 1350 nm": 2.1}, "mean_interband_ε2_from_800_to_2500_nm": 50}, "ground_state": {"method": "r²SCAN", "program": "dft", "energy_above_hull_meV_per_atom": 141, "magnetic_order": "none"}, "notes_on_the_results": {"notes": ["The free electrons' plasma energy is 5.98 eV (6.6 across c and 4.5 along c). The plasmon is given for light polarised across c, where the crystal conducts best. That polarisation's ε₁ first rises through zero at 0.75 eV, but with an ε₂ of 62 that is too damped to count as a plasmon. The lowest zero that is sharp, or has little loss, is the plasmon at 13.76 eV.", "Up to 8 eV, the mean ε₂ of the transitions between bands has a local peak of 63 at 1.2 eV. For light polarised across c, the ε₂ of the transitions between bands is already over 1 at 0.3 eV, the lowest energy that is looked at, so no onset is given. A clear window, in which it stays under 1 just above the plasmon, is looked for only where the plasmon lies under 5 eV.", "At 633 nm, by axis, ε is −20 + 42i across c and 20 + 51i along c. Depending on the polarisation, it reflects 74% across c and 64% along c, a contrast of 10 points.", "The absorption of a small sphere of it in water has no strong, clear peak between 0.5 and 5 eV, but rises to 55 μm² per μm³ by 5 eV. The sphere's plasmon needs ε₁ near −3.5 and a small ε₂.", "From 1.09 eV to 2.18 eV, ε₁ is negative for one polarisation and positive for another. But to count as hyperbolic it has to be larger in size than ε₂ in both, and no such range is 0.05 eV wide. Within that stretch it comes nearest at 1.64 eV, where ε is −26 + 50i across c and 26 + 34i along c."]}, "run_times": {"this_property": ["r²SCAN single point with independent-particle optics (5 atoms, 600 k-points, 66 bands, k·p interpolation between the k-points): 31 s on 4 vCPUs (AMD EPYC)."]}}